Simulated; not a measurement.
{"formula": "Cs2Hg3Se4", "space_group": "Ibam", "property": "large polarons", "method": {"name": "r²SCAN+rVV10, by Fröhlich's model and Feynman's solution of it, from the band masses, the Born charges and the vibrations at Γ, with the response to a field in r²SCAN", "program": "dft", "known_error": "In our tests on six simple semiconductors and halides, the electrons' coupling lay within 20% of the value that follows from measurements in five (listed by Devreese, arXiv:cond-mat/0004497) and was half of it in CuCl (whose measured phonon we took from memory), and holes, edges of d or f bands and compounds of Pb, Bi or Po weren't tested."}, "notes": ["Spin–orbit coupling is left out. Where an edge is made of the levels of Hg or Se, other than s levels, it can change that carrier's mass severalfold, and the other values change with the mass.", "Masses are in electron masses, at the polar phonons' energy from each band edge, and α is the Fröhlich coupling. The model leaves out short-range forces, which can trap a carrier whatever its α.", "Here k is in the reciprocal vectors of the cell that is given.", "The remaining notes are on the crystal's structure and ground state.", "The gap in r²SCAN+rVV10 is typically 20 to 30% too narrow, by our tests."], "caution": "Some of these results are doubtful; see the notes after them.", "structure": {"cell": {"a": 6.456, "b": 12.11, "c": 14.77}, "sites": [["Cs", "8j", 0.2326, 0.3811, 0], ["Hg", "4a", 0, 0, 0.25], ["Hg", "8g", 0, 0.3366, 0.25], ["Se", "16k", 0.2184, 0.133, 0.1385]], "relaxed_in": "r²SCAN+rVV10", "starting_structure": "a calculated one from the Materials Project"}, "values": {"electron_frohlich_coupling": null, "electron_polaron_binding_meV": null, "electron_polaron_mass_m_e": null, "hole_frohlich_coupling": null, "hole_polaron_binding_meV": null, "hole_polaron_mass_m_e": null, "mean_longitudinal_polar_phonon_meV": null}, "ground_state": {"method": "r²SCAN+rVV10", "program": "dft", "energy_above_hull_meV_per_atom": 0, "magnetic_order": "none"}, "notes_on_the_results": {"notes": ["A polar vibration is so soft that the coupling depends on small errors in the forces. The lowest polar one lies at 22 cm⁻¹, and its kinetic energy is 44% Hg, 31% Se and 25% Cs. Adding (2.5 meV)² to the square of each vibration's energy changes the coupling by more than our limit of 8%.", "ε∞ is 5.64 and ε₀ is 22.1, and 1/ε∞ − 1/ε₀, as a mean over directions, is 0.125. The longitudinal polar modes that screen most lie between 4 and 20 meV. One mean stands for them only roughly. Of all this, only ε∞ counts as a value.", "Electrons, at Γ: the conductivity mass is 0.23, and α uses ⟨√m⟩² = 0.23. Summed over the polar modes, α is 2.25, and with a mean phonon of 11 meV the length √(ħ/2mω) is 39.7 Å. The polaron is bound by 24.6 meV, and its mass is 0.35. None of these numbers for the electrons counts as a value, since they rest on that soft vibration.", "Holes, at Γ: the conductivity mass is 1.3, and α uses ⟨√m⟩² = 1.6. Summed over the polar modes, α is 5.55, and with a mean phonon of 11 meV the length √(ħ/2mω) is 14.9 Å. The polaron is bound by 66.4 meV, and its mass is 120. With the band's anisotropy, the coupling is taken to add to the polaron's mass as α = 9.71 would in a round band. By direction and band, the masses run from about 0.36 to 3.8 or more, so one mass stands for them only roughly. The polaron's binding and mass are unsure, since so strongly coupled a carrier may well trap itself and hop, which a large polaron's model doesn't describe. Another valley at a point near k = (0.29, 0, 1), 0.06 eV further from the gap, is left out. None of these numbers for the holes counts as a value, since they rest on that soft vibration."]}, "run_times": {"this_property": ["r²SCAN+rVV10 finite-difference Γ-point phonons with their ground state (18 atoms, 45 k-points): 3.1 min on 16 vCPUs (AMD EPYC).", "r²SCAN DFPT permittivity and Born charges with their ground state (18 atoms, 45 k-points, further k-points of its own for the field's response): 47 s on 16 vCPUs (AMD EPYC).", "r²SCAN+rVV10 single point with band energies, 3 runs (18 atoms, 24 k-points): from 11 s (bands at 11 k-points) to 28 s (bands at 56 k-points) on 16 vCPUs (AMD EPYC), summing to 50 s.", "r²SCAN+rVV10 single point with band energies (18 atoms, 24 k-points, bands at 7 k-points): 19 s on 4 vCPUs (AMD EPYC).", "Together these used 76 vCPU-minutes."]}}